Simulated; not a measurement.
{"formula": "Rh3Ir4", "space_group": "I4/mmm", "property": "orbital make-up of the electronic states", "method": {"name": "r²SCAN, with Löwdin's projections of the states", "program": "our DFT code", "known_error": "In our tests on 61 crystals, our DFT code and VASP agreed within 0.05 eV on a centre and 1 point on a share nine times in ten, but another choice of orbitals often changes a share by 10 to 60% of itself, and typically moves a centre by 0.1 eV, or by 0.3 for an early metal's d and 0.7 for a metal's p."}, "notes": ["Our DFT code projects the states on free atoms' orbitals, made orthogonal by Löwdin's method, and our own script averages over energy, so counts and shares are approximate.", "A shell's centre is the mean energy of the middle 80% of its filled states, over all its element's atoms, and its marks are the means around their 10% and 90% points. Its count includes its share of the bonds, so a formally empty shell has one too.", "Energies are from the Fermi level, and states are counted down to −12 eV. A shell may have gaps between its marks, so its centre is a mean and needn't be a level. Weight in a distant band can pull a mark far out, and the centre too.", "Densities of states are of both spins, and are converged to about 5%, except beside narrow peaks and in dips. Those at the Fermi level are averaged over about 0.1 eV, so beside a steep edge they take in its tail.", "The rest of the states lies in shells that aren't named, such as most elements' outer s, or in no orbital, as between the atoms. Most metals' empty p shells aren't projected on, so their neighbours' counts and shares take in part of that weight.", "These states are calculated without spin–orbit coupling, which would split Ir 5d."], "values": {"filled_shells": {"Rh 4d": {"electrons_per_atom": 8.2, "centre_eV": -3.18, "lower_mark_eV": -5.8, "upper_mark_eV": -0.8}, "Ir 5d": {"electrons_per_atom": 7.8, "centre_eV": -3.95, "lower_mark_eV": -6.8, "upper_mark_eV": -1.0}}, "states_at_the_fermi_level_per_eV_per_atom": 0.93, "mean_states_per_eV_per_atom_in_ranges_from_the_fermi_level": {"−1.5 to 0 eV": 1.04, "−0.3 to 0 eV": 0.94, "0 to 0.3 eV": 1.03, "0 to 1.5 eV": 1.08}, "shares_at_the_fermi_level_percent": {"Ir 5d": 49, "Rh 4d": 46, "the rest": 5}, "states_at_the_fermi_level_per_eV_per_atom_of_its_element": {"Rh 4d": 0.99, "Ir 5d": 0.79}}, "structure": {"cell": {"a": 2.705, "c": 26.784}, "sites": [["Rh", "2a", 0, 0, 0], ["Rh", "4e", 0, 0, 0.2861], ["Ir", "4e", 0, 0, 0.1428], ["Ir", "4e", 0, 0, 0.4277]], "relaxed_in": "r²SCAN", "starting_structure": "a calculated one from the Alexandria database"}, "ground_state": {"method": "r²SCAN", "program": "our DFT code", "energy_above_hull_meV_per_atom": 9, "magnetic_order": "none"}, "notes_on_the_results": {"notes": ["Within 1.5 eV of the Fermi level the density of states, per eV and atom and averaged over about 0.1 eV, is highest (1.69) at +0.65 eV. Within 1.5 eV of the Fermi level it is lowest (0.34) at the upper end of that range."]}, "run_times": {"this_property": ["Our DFT code, r²SCAN single point with density of states (7 atoms, 13×13×13 k-mesh, 24×24×24 k-mesh for the density of states): 32 s on 16 vCPUs (AMD EPYC)."]}}